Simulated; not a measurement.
{"formula": "CuAuSb4", "space_group": "P2_1/c", "property": "Mössbauer parameters", "of": {"nucleus": "197Au"}, "method": {"name": "r²SCAN", "program": "dft", "known_error": "Those of linear gold(I) were 11 to 38% too small, and those of square-planar gold(III) up to 1.9 mm/s off, most of all where the measured one is near zero."}, "notes": ["Spin–orbit coupling is left out, which can move the gradients at and beside Au and Sb. In our tests it moved some heavy elements' by next to nothing, and Bi's in Bi₂Se₃ by over half.", "The line was fitted to shifts from −1.47 to +2.45 mm/s, so one outside that range may be further off."], "structure": {"cell": {"a": 6.598, "b": 6.581, "c": 6.584, "beta": 89.87}, "sites": [["Cu", "2a", 0, 0, 0], ["Au", "2d", 0.5, 0, 0.5], ["Sb", "4e", 0.1166, 0.132, 0.6312], ["Sb", "4e", 0.3636, 0.6194, 0.6207]], "relaxed_in": "r²SCAN", "starting_structure": "a calculated one from the Alexandria database"}, "values": {"sites": {"Au": {"isomer_shift_mm_per_s": null, "quadrupole_splitting_mm_per_s": -0.19, "Vzz_1e21_V_per_m2": -1.63, "asymmetry": 0.68, "Vzz_axis": "at 26° to its shortest bond (to Sb)"}}}, "ground_state": {"method": "r²SCAN", "program": "dft", "energy_above_hull_meV_per_atom": 45, "magnetic_order": "none"}, "notes_on_the_results": {"notes": ["The parameters are for atoms at rest. Velocities are for the γ ray of 77.3 keV. The splitting has the sign of eQVzz, for the ground level's tabulated quadrupole moment Q of +547 mb (Stone, IAEA, INDC(NDS)-0833, 2021).", "At Au the isomer shift comes out as +2.75 mm/s.", "At Au, a coarser mesh of k-points changes the quadrupole splitting by 0.04 mm/s.", "By Löwdin's projections in the DFT code, Au's d orbitals hold 9.53 electrons, and dxy + dx²−y² − (dxz + dyz)/2 − dz² is −0.01, with z along the axis of Vzz. These counts move charge from anions to cations, so they compare only between sites with like neighbours, and to about 0.03 electron. A positive imbalance makes Vzz more positive, but uneven p orbitals, which aren't counted, often outweigh it.", "The isomer shift is against a source in Pt, from the density at the nucleus by a straight line that is fitted to the measured shifts of 12 sites. It misses those by nearly a fifth of their range, so the shift isn't given as a value."]}, "run_times": {"this_property": ["r²SCAN single point with electric field gradients (12 atoms, 640 k-points): 25 s on 16 vCPUs (Intel Xeon).", "r²SCAN single point with electric field gradients on a coarser k-mesh as a check (12 atoms, 320 k-points): 78 s on 4 vCPUs (Intel Xeon).", "r²SCAN single point (12 atoms, 320 k-points): 30 s on 16 vCPUs (AMD EPYC).", "Together these used 20 vCPU-minutes."]}}